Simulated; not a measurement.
{"formula": "AgS2O6F2", "space_group": "P-1", "property": "band gap", "method": {"name": "HSE06, without phonons or spin–orbit coupling", "program": "dft", "known_error": "We have no test on such magnets, and in our tests on 44 magnetic insulators of 3d metals HSE06 missed the measured gap by 0.7 eV on average."}, "notes": ["Whether the gap is direct is judged in the zone of the magnetic cell, which is twice as large as the crystal's primitive cell and folds its bands.", "The remaining notes are on the crystal's structure and ground state.", "r²SCAN+rVV10 can choose the wrong magnetic order, or give one to a crystal that really has none."], "structure": {"cell": {"a": 4.903, "b": 5.091, "c": 7.015, "alpha": 92.54, "beta": 91.32, "gamma": 118}, "sites": [["Ag", "1a", 0, 0, 0], ["S", "2i", 0.3393, 0.679, 0.7581], ["O", "2i", 0.0537, 0.6808, 0.8115], ["O", "2i", 0.3502, 0.4093, 0.793], ["O", "2i", 0.3842, 0.0429, 0.1823], ["F", "2i", 0.3268, 0.6895, 0.5365]], "relaxed_in": "r²SCAN+rVV10", "starting_structure": "a calculated one from the Alexandria database"}, "values": {"band_gap_eV": 2.21, "gap_type": "indirect", "least_direct_gap_eV": 2.25, "sizes_of_the_largest_moments_within_atomic_spheres_μB": {"Ag": 0.59}}, "ground_state": {"method": "r²SCAN+rVV10", "program": "dft", "energy_above_hull_meV_per_atom": 0, "band_gap_eV": 0.81, "magnetic_order": "antiferromagnetic"}, "notes_on_the_results": {"notes": ["The remaining notes are on the crystal's structure and ground state.", "The crystal's relaxation began in space group P-3 with 11 atoms in the primitive cell, and didn't keep that symmetry."]}, "run_times": {"this_property": ["HSE06 single point with band energies (22 atoms, 24 k-points, bands at 6 k-points, spin-polarised): 52 s on 16 vCPUs (AMD EPYC)."]}}